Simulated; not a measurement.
{"formula": "NiFe2O4", "space_group": "Imma", "property": "the optical frequencies, with the atoms that move in each", "method": {"name": "lattice dynamics at Γ, starting from the crystal as relaxed in r²SCAN0", "program": "our DFT code", "run_in": "r²SCAN0", "as_run": ["Our DFT code calculated the vibrations at Γ from displacements in r²SCAN0, for the relaxed crystal, in its magnetic order. The force constants come from a coarser k-mesh than usual, on which soft polar vibrations come out too soft."], "in_general": "The harmonic frequencies at the zone centre of the primitive cell are calculated in the ground state's own method and magnetic order, for a metal or an insulator. They leave out the longitudinal shift, anharmonicity and the rest of the zone, so they can't show that a crystal is stable. Against 15 or more crystals' measurements, r²SCAN's and HSE06's highest frequency was typically 2 or 3% off, more if soft. Our DFT code gives the force constants, or VASP the forces on displaced atoms, from which our own scripts take them. The scripts impose the crystal's symmetry and the acoustic sum rule, and find the modes.", "caveats": ["The real crystal is a cubic inverse spinel, with Ni and Fe mixed on the octahedral sites. This is an ordered model of it, in Imma, whose a and b axes lie at 45° to the cube's."]}, "notes": ["Our DFT code calculated the vibrations at Γ from displacements in r²SCAN0, for the relaxed crystal, in its magnetic order. The force constants come from a coarser k-mesh than usual, on which soft polar vibrations come out too soft."], "values": {"lowest_optical_vibration_at_Γ_in_cm⁻¹": 156, "highest_vibration_at_Γ_without_the_longitudinal_shift_in_cm⁻¹": 748}, "structure": {"cell": {"a": 5.895, "b": 5.867, "c": 8.281}, "sites": [["Ni", "4a", 0, 0, 0], ["Fe", "4c", 0.25, 0.25, 0.25], ["Fe", "4e", 0, 0.25, 0.6208], ["O", "8h", 0, 0.0149, 0.2486], ["O", "8i", 0.2418, 0.25, 0.01]], "relaxed_in": "r²SCAN0", "starting_structure": "a calculated one from the Materials Project"}, "notes_on_the_results": {"notes": ["Optical vibrations at Γ in cm⁻¹, each with the element that has the largest share of its kinetic energy: 156 (66% Fe), 159 (66% Fe), 166 (68% Ni), 184 (89% Fe), 194 (52% Ni), 207 (51% Fe), 220 (77% Fe), 225 (78% Fe), 229 (64% Ni), 231 (79% Fe), 238 (61% Ni), 331 (99% O), 338 (100% O), 344 (42% O), 348 (99% O), 351 (100% O), 356 (98% O), 363 (54% Ni), 364 (60% Fe), 368 (48% O), 382 (56% O), 386 (64% O), 398 (82% Fe), 400 (89% O), 412 (85% O), 424 (79% O), 495 (88% O), 498 (99% O), 503 (98% O), 509 (87% O), 516 (84% O), 559 (86% O), 576 (86% O), 587 (92% O), 592 (86% O), 607 (93% O), 635 (93% O), 716 (98% O), 748 (100% O). In a polar crystal these are the transverse frequencies.", "Each element's frequency in cm⁻¹, if one of its atoms moved in every primitive cell, all in step, with the other atoms held, as a root mean square over sites and directions: Ni 260, Fe 296 and O 480. The root mean square of all the frequencies at Γ, with the three acoustic ones as zero, is 408 cm⁻¹."]}, "run_times": {"this_calculation": ["Our DFT code, r²SCAN0 finite-difference Γ-point phonons with their ground state (14 atoms, 3×3×3 k-mesh, spin-polarised): 24 min on 16 vCPUs (AMD EPYC)."]}}